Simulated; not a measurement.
{"step": "C2H4* → CH2CH* + H*", "face": "NiAl(100)", "about": "Part of a network of reactions for the thermal atomic layer deposition of NiAl on itself. The slab was cut from the crystal at rev-vdW-DF2's lattice (a = 2.881 Å), and is 8.6 Å thick, with its lowest 57% of atoms held and Al outermost. In rev-vdW-DF2 its surface energy is 26% above that of the lowest face that was tried, (110), at chemical potentials midway between those of the film's equilibria with its two neighbouring solids. In rev-vdW-DF2's tests of this slab with Cl, CO and an adatom, a finer k-mesh than the energies' moved an energy of adsorption by up to 0.02 eV (1.4%), a wider cell (where the site was the same) by 0.007 eV (0.4%), and more held layers by 0.03 eV (1.9%), where the percentages are of those energies' mean size.", "method": "Plane-wave PAW DFT in our DFT code. rev-vdW-DF2 made the structures and vibrations, from starts that learned potentials proposed, and r²SCAN+rVV10, optB88-vdW and RPBE are single points on those structures. optB88-vdW is close kin to rev-vdW-DF2, so their agreement shows little, and RPBE has no dispersion, so it binds large fragments too weakly. A star marks what is adsorbed. Each fragment is alone in its cell on a clean face, where a film that grows is crowded and rough. Energies are electronic, with no zero-point energy unless they say so. The slab is Al48Ni36, with its lowest 48 atoms held, in a cell of 1.00 nm² by 25 Å, with a dipole correction. Its k-mesh is 2×2 shifted for structures and 3×3 shifted for energies, which are extrapolated from a Gaussian smearing of 0.2 eV. Each energy had a search for lower electronic states. rev-vdW-DF2's also tested for a magnet, and the other methods have spin only where it found one. Wavenumbers are with the slab held still, so by the reduced mass the stretch of a bond to one of its atoms is too low, by up to about half where that atom is much the lighter. Reactants and products are each at their lowest found, and apart, from runs that aren't among those timed here. Free molecules and solids were relaxed in rev-vdW-DF2 too, in cells and meshes of their own, and each method has one cutoff for them and the slab. Atoms count as bonded within 1.22 times the sum of their covalent radii plus 0.1 Å, and hollows of different stacking aren't told apart.", "search": "The learned potential PET-MAD began 18 scans and 40 guesses with the bonds half made, and refined the lowest, which it also tried at 24 other places. Another learned potential climbed from 32 copies of the lowest tops. DFT tried 3 of the lowest paths, and a lower one may exist. Moves between sites and conformers are taken to be faster than the step. One calculator jumped between all these structures, which is the likely cause of any warning on its trajectory's energy.", "known_errors": ["Against 15 barriers of small molecules on Ru, Rh, Ir and NiAl, derived from measurements (three are those of functionals that match molecular beams, one of them RPBE), the mean absolute error was 0.41 eV (46% of the mean size) in rev-vdW-DF2, 0.50 (55%) in r²SCAN+rVV10, 0.35 (39%) in optB88-vdW and 0.16 (18%) in RPBE. On average rev-vdW-DF2 put the 7 from the gas 0.56 eV (77%) too low, the 5 splittings on the surface 0.29 eV (31%) too low and the 3 recombinations 0.28 eV (22%) too high. In rev-vdW-DF2, 29 differences between them of over 0.2 eV (0.87 on average) were 58% off, and 86% had the right sign. So rev-vdW-DF2 missed our pass mark (0.2 eV and 25%, with differences under 50% off and 85% right in sign). RPBE met it. Trends between faces are barely tested. No measured case had a halogen, a precursor or a large ligand, or was on Mo or a silicide.", "A random 162 steps were searched again on PET-MAD alone, about three times as hard and from another seed. In rev-vdW-DF2 its top was over 0.1 eV lower (about 14% of a typical barrier) in 24, and that much higher in 11. Only 10 of the lower ones were converged saddles that lead to the products, and those were at most 0.5 eV lower.", "As a test of the program alone, VASP made r²SCAN+rVV10 single points on the same structures for 1099 steps of smaller fragments without spin. Its barriers differed from our DFT code's by a mean 0.004 eV (0.6% of their mean size), and by at most 0.03."], "outcome": "The top is a saddle that was converged on DFT's forces, with a negative curvature along its mode. DFT relaxations from its two sides gave the structures before and after it. Those could stop at 0.05 eV/Å, so either may be a shelf and no true minimum.", "top_above_the_reactants_eV": {"rev-vdW-DF2": 1.31, "r²SCAN+rVV10": 1.34, "optB88-vdW": 1.32, "RPBE": 1.42, "range": "0.11 eV, 8% of their mean size (0.03 eV without RPBE)"}, "top_above_the_free_molecule_eV": {"rev-vdW-DF2": -0.49, "r²SCAN+rVV10": -0.59, "optB88-vdW": -0.53, "RPBE": 0.17, "range": "0.76 eV, 171% of their mean size (0.10 eV without RPBE)", "signs": "differ, but only by RPBE's"}, "reaction_energy_eV": {"rev-vdW-DF2": 0.12, "r²SCAN+rVV10": 0.05, "optB88-vdW": 0.1, "RPBE": 0.25, "range": "0.20 eV, 154% of their mean size (0.07 eV without RPBE)", "signs": "agree"}, "rates": {"about": "By transition-state theory, at kT/h over the highest in free energy of the top and the two sides, with no tunnelling, diffusion or count of equivalent paths. Where two fragments meet, a constant is per site, and is to be multiplied by both coverages. The adsorbate's atoms vibrate harmonically on a rigid slab, with imaginary modes and those under 50 cm⁻¹ raised to that, which understates the entropy of what is loosely bound.", "°C": [200, 300, 400], "forward": {"rev-vdW-DF2_zero_point_change_to_the_top_eV": -0.18, "rev-vdW-DF2_prefactor_over_the_top_at_300_°C_per_s": "4.1e+12", "log10_rate_constant_per_s": {"rev-vdW-DF2": [0.5, 2.7, 4.2], "r²SCAN+rVV10": [0.2, 2.4, 4.0], "optB88-vdW": [0.4, 2.6, 4.1], "RPBE": [-0.7, 1.7, 3.4], "range": [1.2, 1.0, 0.8], "range_without_RPBE": [0.3, 0.3, 0.2]}}, "backward": {"rev-vdW-DF2_zero_point_change_to_the_top_eV": -0.01, "rev-vdW-DF2_prefactor_over_the_top_at_300_°C_per_s": "1.0e+13", "log10_rate_constant_per_s": {"rev-vdW-DF2": [0.4, 2.7, 4.2], "r²SCAN+rVV10": [-0.6, 1.8, 3.5], "optB88-vdW": [0.1, 2.3, 4.0], "RPBE": [0.6, 2.8, 4.4], "range": [1.2, 1.0, 0.9], "range_without_RPBE": [1.0, 0.9, 0.7]}}, "from_the_gas": {"about": "Of an ideal gas that is trapped at every collision, and then either leaves or takes this step, on 15 sites a nm².", "collisions_per_site_and_s_at_10_Pa": [15000.0, 14000.0, 13000.0], "log10_chance_per_collision": {"rev-vdW-DF2": [0.0, 0.0, 0.0], "r²SCAN+rVV10": [0.0, 0.0, 0.0], "optB88-vdW": [0.0, 0.0, 0.0], "RPBE": [-4.2, -4.1, -3.9], "range": [4.2, 4.1, 3.9], "range_without_RPBE": [0.0, 0.0, 0.0]}}}, "in_rev-vdW-DF2": {"apart": {"C2H4*": "C to 1 Al (×2)", "CH2CH*": "C to 2 Al (×2)", "H*": "H to 1 Al"}, "along_the_path": {"before": {"eV_against_the_top_on_the_structures_mesh": -1.31, "parting_C1–H2_Å": 1.1, "bonded": "C to 1 Al (×2)"}, "top": {"eV_against_the_top_on_the_structures_mesh": 0.0, "parting_C1–H2_Å": 1.89, "bonded": "C to 1 Al (×2); H to 1 Al"}, "after": {"eV_against_the_top_on_the_structures_mesh": -0.64, "parting_C1–H2_Å": 3.0, "bonded": "C to 2 Al; H to 1 Al; C to 1 Al"}}, "at_the_top": {"bonds_to_the_slab_Å": {"C1–Al(s)": [2.0], "H2–Al(s)": [1.68], "C4–Al(s)": [2.14]}, "own_bonds_Å": {"C1–H3": 1.1, "C1–C4": 1.43, "C4–H5": 1.1, "C4–H6": 1.12}, "bader_charge_e": -1.64, "bader_charges_e": {"C1": -0.61, "H2": -0.58, "H3": 0.05, "C4": -0.53, "H5": 0.02, "H6": 0.02}, "work_function_eV": {"clean": 4.22, "with_it": 4.08}, "largest_move_of_a_slab_atom_Å": 0.17, "wavenumbers_cm-1": "715i 151 207 275 338 462 533 580 734 899 952 1122 1194 1370 1503 2766 3005 3035", "structure_Å": "C1 0.00 0.00 1.92; H2 -1.46 1.15 1.56; H3 -0.02 0.69 2.77; C4 -0.50 -1.32 2.08; H5 -1.09 -1.60 2.96; H6 0.30 -2.07 1.89; Al(s) 0.73 0.34 0.08; Al(s) -1.72 1.83 0.04; Al(s) -1.01 -1.98 0.10"}}, "notes": ["No barrier was sought between the gas and its adsorbed state."], "run_times": ["a search for a fragment's poses with the learned potential PET-MAD (90 atoms): 172 s on 16 vCPUs (AMD EPYC).", "a search for a step's saddles with the learned potential PET-MAD (90 atoms): 1,145 s on 16 vCPUs (Intel Xeon).", "rev-vdW-DF2 search for a saddle and its ends in our DFT code, with the learned potential PET-MAD choosing the steps (90 atoms): 1,210 s on 16 vCPUs (Intel Xeon).", "rev-vdW-DF2 relaxation of a slab in our DFT code (84 atoms): 53 s on 16 vCPUs (Intel Xeon).", "rev-vdW-DF2 single point on a slab in our DFT code, with a search for lower electronic states, 3 runs (84 to 90 atoms): 25 to 516 s each on 16 vCPUs (AMD EPYC, Intel Xeon).", "r²SCAN+rVV10 single point on a slab in our DFT code, with a search for lower electronic states, 2 runs (84 to 90 atoms): 214 to 334 s each on 16 vCPUs (Intel Xeon).", "optB88-vdW single point on a slab in our DFT code, with a search for lower electronic states, 2 runs (84 to 90 atoms): 35 to 37 s each on 16 vCPUs (AMD EPYC).", "RPBE single point on a slab in our DFT code, with a search for lower electronic states, 2 runs (84 to 90 atoms): 39 to 58 s each on 16 vCPUs (AMD EPYC, Intel Xeon).", "searches for saddles and their ends with a learned potential, and not DFT (90 atoms): 18 s on one shared H100.", "rev-vdW-DF2 force constants of an adsorbate by finite differences in our DFT code (90 atoms): 1,447 s on 16 vCPUs (Intel Xeon)."]}